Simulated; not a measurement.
{"formula": "ScZr2FeCu2Al3", "space_group": "Amm2", "property": "altermagnetism and spin splitting", "method": {"name": "r²SCAN", "program": "dft", "known_error": "Its classing of a given order agreed with a second analysis for all 137 antiferromagnets in our tests, so it is as sure as the calculated order and structure."}, "notes": ["The remaining notes are on the crystal's structure and ground state.", "r²SCAN puts the magnetic metals Cr, Fe and Co too low in energy beside many of their compounds, so one that has been made can seem unstable, most of all where that element is among its competing phases.", "r²SCAN can give a metal moments that are too large, or that the real one lacks, and can choose the wrong order."], "structure": {"cell": {"a": 4.113, "b": 11.048, "c": 6.547}, "sites": [["Sc", "2a", 0, 0, 0], ["Zr", "4d", 0, 0.2047, 0.3715], ["Fe", "2a", 0, 0, 0.5894], ["Cu", "4e", 0.5, 0.1653, 0.0801], ["Al", "2b", 0.5, 0, 0.3437], ["Al", "4e", 0.5, 0.1223, 0.7023]], "relaxed_in": "r²SCAN", "starting_structure": "a calculated one from the Open Quantum Materials Database"}, "values": {"is_altermagnet": false, "largest_spin_moment_within_a_sphere_μB": 2.07}, "ground_state": {"method": "r²SCAN", "program": "dft", "energy_above_hull_meV_per_atom": 65, "magnetic_order": "antiferromagnetic"}, "notes_on_the_results": {"notes": ["In the calculated order, spins are opposed in all of the Fe–Fe pairs at 4.11 Å. The real crystal's pattern can be another.", "It isn't an altermagnet, since a translation takes one spin's atoms to the other's, which makes the two spins' bands the same at every k-point. None of the orders that were searched is one."]}}